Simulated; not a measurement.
{"material": "amorphous La₁₇Ta₁₃Bi₁₂Te₅₈ oxide", "family": "optical oxide films and glasses", "design": {"base": "Te", "second": "Ta", "second_percent": 13, "third": "La", "third_percent": 17, "fourth": "Bi", "fourth_percent": 12}, "nominal_atomic_percent": {"Bi": 4.11, "La": 5.82, "O": 65.75, "Ta": 4.45, "Te": 19.86}, "method": "One cell of this glass, which learned potentials quenched from the melt and DFT then relaxed. One cell's values scatter about the glass's. Springs kept the hot anions from pairing. So fast a quench leaves more disorder than a real glass has, and the composition may really crystallise or unmix. VASP then calculated the cells in r²SCAN+rVV10 at one k-point, without spin. A cell counts as relaxed if no force is over 0.15 eV/Å. A learned potential proposes how the ions follow a strain or a field, and directions in which it slides are pinned. That can leave one cell's modulus a fifth too high. The moduli are Voigt's averages, an upper bound. Neighbours are counted within 1.32 times the cation's usual distance to its three nearest anions, and their means are over the cations. The mean bond length averages each kind of bond's median. The formation energy is from the elements' crystals and molecules, whose runs had their own cutoff and k-meshes, with no correction. The electrons' responses are plain r²SCAN's. The spectrum is of independent electrons on a finer mesh, with the empty bands raised by HSE06's shift. Tauc's line is fitted where α is 30,000 to 200,000 per cm, and no gap is given where it ends well below the cells' lowest transitions. The index is at 633 nm, from ε∞ in a finite field, with that spectrum's dispersion.", "check_against_measurements": {"summary": "Against measurements on dense films and bulk glasses of oxides and oxynitrides, this method's mean error, and its root-mean-square error in a change, were: density 1% low and 5% (45 cases); Young's modulus 18% low and 21% (29 cases); index 1% high and 3% (34 cases); dielectric constant κ 3% low and 37% (76 cases); Tauc gap 13% low and 23% (31 cases, and 1 with no value). Over amorphous materials of all sorts, they were 1% high and 2% for 50 bond lengths, and 1% high and 13% for 53 coordination numbers. No formation energy or thermal conductivity was compared.", "properties": {"density": {"bar": "met", "least_change_taken_as_resolved": "12%"}, "Young's modulus": {"bar": "missed, with an error in a change of 21% (23% among films), against a bar of 11% and 64% for predicting no change", "least_change_taken_as_resolved": "26%"}, "refractive index": {"bar": "missed, with an error in a change of 4.1% among films, against a bar of 3.5% and 19% for predicting no change", "least_change_taken_as_resolved": "7%"}, "dielectric constant κ": {"bar": "missed, with an error in a change of 37% (45% among films), against a bar of 15% and 90% for predicting no change", "least_change_taken_as_resolved": "57%"}, "Tauc gap": {"bar": "missed, with an error in a change of 23%, against a bar of 9% and 39% for predicting no change", "least_change_taken_as_resolved": "26%"}, "mean bond length": {"bar": "missed, with an error in a change of 2.7% among films, against a bar of 2% and 22% for predicting no change", "least_change_taken_as_resolved": "4%"}, "mean coordination number": {"bar": "missed, with an error in a change of 13% (15% among films), against a bar of 10% and 69% for predicting no change", "least_change_taken_as_resolved": "17%"}}}, "atoms_in_the_cell": {"Bi": 4, "La": 5, "O": 64, "Ta": 5, "Te": 19}, "density_g_per_cm3": 6.326, "youngs_modulus_gpa": 49.138, "mean_coordination": 4.97, "mean_bond_length_angstrom": 2.149, "formation_energy_ev_per_atom": -1.853, "bulk_modulus_gpa": 36.982, "shear_modulus_gpa": 19.216, "failures": [], "structure_from_the_learned_potential": {"cubic_cell_side_angstrom": 11.463, "positions_angstrom": {"Bi": [[8.744, 5.42, 3.449], [3.113, 8.672, 5.79], [9.833, 5.279, 10.553], [0.652, 10.235, 8.522]], "La": [[2.965, 8.943, 1.532], [4.387, 3.702, 8.286], [9.073, 6.098, 7.031], [2.801, 5.006, 0.14], [3.078, 1.079, 10.911]], "O": [[6.562, 3.241, 9.212], [4.064, 6.641, 1.521], [5.808, 3.104, 6.407], [9.224, 10.153, 0.01], [9.781, 4.414, 5.257], [0.242, 0.049, 10.335], [2.701, 7.542, 10.732], [6.225, 5.256, 2.77], [9.259, 10.165, 8.689], [0.759, 2.871, 4.376], [10.251, 11.141, 6.435], [8.339, 1.722, 6.319], [10.129, 11.173, 3.469], [9.737, 1.469, 8.622], [1.137, 0.798, 7.963], [8.013, 3.396, 1.35], [4.903, 9.033, 6.796], [7.234, 10.666, 6.608], [0.166, 6.288, 6.667], [1.938, 7.978, 8.032], [10.045, 3.355, 2.947], [7.352, 2.972, 4.049], [7.223, 5.745, 5.353], [0.379, 1.883, 1.69], [0.291, 8.907, 0.125], [4.884, 5.551, 9.896], [2.622, 2.714, 6.634], [3.548, 5.219, 6.491], [5.7, 2.805, 0.119], [2.548, 1.013, 3.389], [4.071, 0.522, 5.58], [6.943, 0.874, 1.802], [5.022, 7.051, 4.158], [2.571, 10.165, 9.568], [11.324, 2.825, 6.722], [7.202, 0.729, 8.672], [0.264, 9.139, 5.079], [10.421, 8.57, 2.753], [6.849, 9.57, 10.171], [3.139, 2.644, 1.207], [1.805, 10.934, 0.947], [7.718, 7.576, 2.827], [4.482, 9.476, 11.151], [9.498, 7.196, 0.506], [3.967, 1.128, 8.428], [9.664, 6.976, 4.848], [3.38, 9.887, 3.89], [3.175, 3.703, 4.035], [10.704, 7.048, 9.041], [1.536, 4.529, 2.023], [4.308, 11.276, 1.424], [10.342, 3.235, 11.371], [6.53, 6.925, 0.304], [2.283, 10.398, 6.76], [5.448, 8.971, 2.149], [2.849, 3.322, 9.977], [1.214, 7.725, 2.442], [0.413, 5.92, 11.358], [10.287, 4.316, 8.625], [8.537, 9.45, 4.748], [7.67, 8.011, 7.17], [10.778, 6.071, 2.653], [5.534, 0.47, 10.621], [7.717, 6.007, 9.234]], "Ta": [[8.614, 0.141, 7.586], [1.847, 2.822, 2.545], [2.884, 0.82, 7.026], [11.245, 7.254, 1.071], [5.768, 7.126, 2.071]], "Te": [[8.632, 9.303, 2.908], [11.238, 2.574, 8.59], [5.945, 10.536, 0.539], [9.873, 2.23, 1.416], [0.897, 6.397, 8.36], [6.674, 1.826, 5.396], [5.544, 5.274, 4.628], [4.167, 0.153, 3.61], [6.346, 2.65, 1.961], [8.613, 8.998, 10.124], [11.404, 10.769, 0.585], [11.329, 11.001, 4.869], [7.017, 1.78, 10.309], [6.731, 8.953, 5.888], [3.687, 8.603, 9.557], [11.437, 7.291, 4.13], [2.175, 4.254, 5.53], [10.389, 2.677, 4.925], [6.605, 5.332, 10.608]]}}, "structure_relaxed_by_dft": {"cubic_cell_side_angstrom": 11.559, "positions_angstrom": {"Bi": [[8.898, 5.538, 3.396], [3.071, 8.852, 5.872], [10.023, 5.44, 10.495], [0.644, 10.377, 8.658]], "La": [[3.055, 9.042, 1.58], [4.456, 3.751, 8.356], [9.174, 6.146, 6.993], [2.92, 5.064, 0.159], [3.066, 1.128, 10.973]], "O": [[6.587, 3.223, 9.318], [4.133, 6.718, 1.585], [5.887, 3.086, 6.479], [9.284, 10.249, 0.069], [9.883, 4.466, 5.225], [0.202, 0.014, 10.498], [2.808, 7.659, 10.792], [6.345, 5.25, 2.78], [9.359, 10.226, 8.82], [0.695, 2.945, 4.322], [10.325, 11.151, 6.556], [8.396, 1.634, 6.377], [10.146, 11.191, 3.586], [9.83, 1.421, 8.687], [1.191, 0.859, 8.181], [8.018, 3.356, 1.399], [4.901, 9.157, 6.857], [7.301, 10.658, 6.765], [0.234, 6.288, 6.677], [1.955, 8.115, 8.013], [10.099, 3.428, 2.888], [7.369, 2.867, 4.114], [7.392, 5.685, 5.313], [0.337, 2.008, 1.606], [0.165, 8.951, 0.116], [5.033, 5.596, 9.987], [2.564, 2.785, 6.741], [3.616, 5.212, 6.472], [5.735, 2.816, 0.145], [2.404, 0.997, 3.356], [3.956, 0.628, 5.595], [6.931, 0.853, 1.774], [5.204, 7.039, 4.199], [2.625, 10.285, 9.652], [11.35, 2.651, 6.647], [7.286, 0.714, 8.801], [0.275, 9.276, 5.1], [10.481, 8.61, 2.806], [6.941, 9.672, 10.265], [3.131, 2.63, 1.21], [1.799, 10.939, 0.939], [7.812, 7.653, 2.855], [4.551, 9.597, 11.259], [9.643, 6.978, 0.561], [4.022, 1.211, 8.493], [9.816, 7.031, 4.861], [3.392, 10.054, 3.924], [3.206, 3.576, 4.076], [10.876, 7.131, 9.018], [1.65, 4.622, 2.064], [4.326, 11.376, 1.434], [10.248, 3.37, 11.456], [6.604, 6.934, 0.378], [2.243, 10.574, 6.829], [5.495, 9.035, 2.207], [2.959, 3.381, 10.078], [1.232, 7.884, 2.445], [0.603, 6.038, 11.464], [10.083, 4.269, 8.436], [8.575, 9.45, 4.849], [7.595, 7.944, 7.15], [11.007, 6.132, 2.722], [5.575, 0.491, 10.732], [7.925, 6.053, 9.501]], "Ta": [[8.673, 0.099, 7.688], [1.816, 2.864, 2.531], [2.858, 0.896, 7.142], [11.42, 7.266, 1.094], [5.841, 7.205, 2.163]], "Te": [[8.721, 9.392, 3.015], [11.178, 2.684, 8.512], [5.968, 10.708, 0.591], [9.904, 2.296, 1.369], [0.986, 6.52, 8.342], [6.719, 1.768, 5.496], [5.707, 5.244, 4.62], [4.058, 0.258, 3.66], [6.355, 2.639, 1.981], [8.687, 9.108, 10.266], [11.492, 10.807, 0.634], [11.372, 11.117, 4.978], [7.058, 1.789, 10.408], [6.714, 9.029, 5.947], [3.793, 8.771, 9.678], [0.015, 7.42, 4.15], [2.246, 4.276, 5.528], [10.434, 2.734, 4.842], [6.707, 5.372, 10.787]]}}, "run_times": ["melt and quench on the learned potential PET-MAD-S 1.6 (with VASP's single points, to correct its pressure), 6 runs (96 to 99 atoms): 6,396 to 6,713 s each on 4 vCPUs (AMD EPYC).", "r²SCAN+rVV10 relaxation in VASP, 6 runs (96 to 99 atoms): 636 to 3,826 s each on 16 vCPUs (AMD EPYC, Intel Xeon).", "r²SCAN response to a field in VASP, with no result: 8,351 s on 16 vCPUs (AMD EPYC).", "r²SCAN+rVV10 elastic constants in VASP, 6 runs (96 to 99 atoms): 763 to 3,165 s each on 16 vCPUs (AMD EPYC, Intel Xeon).", "HSE06 levels in VASP, 4 runs (97 to 99 atoms): 274 to 541 s each on 16 vCPUs (AMD EPYC, Intel Xeon).", "r²SCAN optical spectrum in VASP, 4 runs (97 to 99 atoms): 1,179 to 1,538 s each on 16 vCPUs (AMD EPYC, Intel Xeon).", "r²SCAN response to a field in VASP, 3 runs (97 to 99 atoms): 1,901 to 3,458 s each on 16 vCPUs (AMD EPYC, Intel Xeon).", "r²SCAN+rVV10 force constants in VASP, 3 runs (97 to 99 atoms): 799 to 1,214 s each on 16 vCPUs (AMD EPYC).", "r²SCAN response to a field in VASP (again, by damped steps, as the Born charges had missed their sum rule) (99 atoms): 4,094 s on 16 vCPUs (AMD EPYC)."]}